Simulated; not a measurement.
{"formula": "Cu3Ni4NbO12", "space_group": "Im-3", "property": "plasma frequency and Fermi velocity", "method": {"name": "r²SCAN+U (U = 3 eV on Cu and 2.4 eV on Ni)", "program": "The DFT code and BoltzTraP2 26.3.1", "known_error": "In our tests on 28 metals, its plasma frequencies missed the measured ones by 13% in the median and were mostly too high, most of all in the magnets Fe and FeSn, at 1.7 and 2.6 times the measured."}, "notes": ["BoltzTraP2 interpolated the bands from 159 irreducible k-points. The sums over the Fermi surface are at 300 K, without spin–orbit coupling. The plasma frequency is Drude's, unscreened. All electrons are taken to have one mean free path λ, which isn't calculated. Correlations that make electrons heavier are left out.", "These figures depend on the U, and this method can leave a real Mott insulator metallic.", "These are the figures of the magnetic order that is given, and can change much with that order.", "The remaining notes are on the crystal's structure and ground state.", "r²SCAN+U can choose the wrong magnetic order, or give one to a crystal that really has none."], "caution": "The crystal's structure or ground state is in some doubt; see the notes after the results.", "values": {"plasma_frequency_eV": 2.3, "rms_fermi_velocity_1e5_m_per_s": 2.97, "resistivity_times_mean_free_path_1e-16_ohm_m2": 29.9, "spin_polarisation_of_current_percent": 100}, "structure": {"cell": {"a": 7.14}, "sites": [["Cu", "6b", 0, 0.5, 0.5], ["Ni", "8c", 0.25, 0.25, 0.25], ["Nb", "2a", 0, 0, 0], ["O", "24g", 0, 0.1667, 0.287]], "relaxed_in": "r²SCAN+U (U = 3 eV on Cu and 2.4 eV on Ni)", "starting_structure": "a calculated one from the Open Quantum Materials Database"}, "ground_state": {"method": "r²SCAN+U", "program": "dft", "energy_above_hull_meV_per_atom": 180, "magnetic_order": "ferromagnetic"}, "notes_on_the_results": {"notes": ["The mean plasma frequency is 2.30 eV for the majority spin and 0.00 eV for the minority spin, which add in squares. In these sums the two spins have 0.21 and 0.00 states per eV and atom. With one relaxation time, the current's spin polarisation is 100%, in favour of the majority spin.", "The remaining notes are on the crystal's structure and ground state.", "The Ni ions lie on a symmetry axis and, by a rough count from the net moment, may have their d level partly filled, and no run started from a Jahn–Teller distortion that alternates from ion to ion. So r²SCAN+U could have missed a gap that needs such a distortion, or an order of the orbitals or charges.", "The crystal comes out as a metal with its U, which suits insulators: a U favours moments, and an order of charges or orbitals that would open a gap can be missed."]}, "run_times": {"this_property": ["r²SCAN+U single point with band energies, 5 runs (20 atoms, 8×8×8 k-mesh, spin-polarised): from 17 s (bands at 35 k-points) to 62 s (bands at 320 k-points) on 16 vCPUs (AMD EPYC), summing to 3.2 min.", "BoltzTraP2, band interpolation and Boltzmann transport, 3 runs (20 atoms): from 3 s (11 bands, 35 irreducible k-points) to 3 s (11 bands, 159 irreducible k-points) on 4 vCPUs (AMD EPYC), summing to 9 s.", "Together these used 51 vCPU-minutes."]}}